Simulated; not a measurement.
{"material": "amorphous Ta₀.₉La₀.₁O₂.₄ on 4H-SiC", "family": "amorphous insulators on GaN and silicon carbide", "design": {"channel": "4H-SiC", "host": "Ta", "guest": "La", "share": 0.1, "nitrogen": 0}, "what": "one periodic stack of amorphous Ta₀.₉La₀.₁O₂.₄ and 4H-SiC(0001), with two interfaces", "formula": "La3Ta25C120H24O79Si120", "method": "Quenched from the melt with the learned potential PET-MAD, and partly relaxed in r²SCAN with the channel's inner planes held. The barriers use this stack's line-up, HSE06 edges for the channel, and dielectric-dependent PBE0 edges for the vibrating glass. The channel is two mirrored halves, whose backs are capped with hydrogen and face each other across a gap.", "check_against_measurements": {"summary": "Barriers for holes were compared with 18 photoemission values from three groups, mostly of simple oxides on GaN. A change of insulator within one group's values was 0.63 eV off, against 1.03 eV for predicting no change, but among the metal oxides alone it was hardly better than predicting no change. Barriers for electrons failed the same check (1.6 eV off, no better than no change), and oxynitrides, the interface's own dipole and the other properties are unchecked.", "properties": {"barrier for holes": {"bar": "missed, with an error in a change of 0.63 eV, where 0.5 was allowed and predicting no change gives 1.03", "least_change_taken_as_resolved": "0.65 eV"}}, "failed": {"barrier for electrons": "an error in a change of 1.63 eV, against a bar of 0.50 and 1.60 for predicting no change"}}, "known_limit": "Against 12 measured cases on GaN and SiC, ten of this method's conduction edges were within about 0.8 eV, as often high as low. MgO's was about 3 eV too low, and that of an oxide of Al and Ti 1.5 eV too high. So a change in the barrier for electrons between insulators was no better than predicting none.", "caveats": ["By our own rule, a cell is partly crystallised if its cations' strongest Bragg peak is over half a perfect crystal's. Glassy ones have 0.15 to 0.4 of it, and some lie between.", "The hybrid's gaps of these glasses can miss those of real films by about 2 eV either way. Silica's is 9.9 eV against a measured 8.9 (Afanas'ev and Stesmans, 2000), and MgO's barriers on GaN are 2.3 eV for holes and 0.1 for electrons, against a measured 1.2 and 2.8 (Supardan and colleagues, 2019)."], "quench_ps": 13.8, "partly_crystallised": false, "strongest_bragg_peak_of_the_cations": 0.299, "barriers_ev": {"electrons": 0.576, "holes": 1.859}, "r2scan_gap_at_one_k_point_ev": 2.478, "largest_force_left_ev_angstrom": 0.27, "structure_from_learned_potential": {"lattice_angstrom": [[9.228, 5.328, 0.0], [-9.228, 5.328, 0.0], [0.0, 0.0, 46.025]], "sites_fractional": [["Si", 0.9997, 0.4968, 0.5947], ["Si", 0.1664, 0.8351, 0.5938], ["Si", 0.9991, 0.0024, 0.5948], ["Si", 0.1739, 0.3351, 0.5947], ["Si", 0.3372, 0.6686, 0.5942], ["Si", 0.3294, 0.167, 0.5968], ["Si", 0.5049, 0.5062, 0.5961], ["Si", 0.6709, 0.8343, 0.5947], ["Si", 0.5, 0.0049, 0.597], ["Si", 0.6606, 0.328, 0.5978], ["Si", 0.8343, 0.6647, 0.5944], ["Si", 0.8319, 0.1624, 0.5948], ["C", 0.1671, 0.6664, 0.5817], ["C", 0.3329, 0.0021, 0.5822], ["C", 0.1669, 0.1665, 0.5812], ["C", 0.3379, 0.504, 0.5814], ["C", 0.5027, 0.8373, 0.583], ["C", 0.4981, 0.3341, 0.5832], ["C", 0.6699, 0.6679, 0.5809], ["C", 0.8333, 0.9989, 0.5804], ["C", 0.6665, 0.1675, 0.5822], ["C", 0.8312, 0.4953, 0.583], ["C", 0.9997, 0.8336, 0.5818], ["C", 0.0023, 0.3322, 0.5825], ["Si", 0.1667, 0.6665, 0.5405], ["Si", 0.3335, 0.0009, 0.541], ["Si", 0.167, 0.1666, 0.5406], ["Si", 0.3345, 0.5007, 0.5405], ["Si", 0.5008, 0.8346, 0.5411], ["Si", 0.4995, 0.3333, 0.5415], ["Si", 0.6672, 0.6668, 0.5404], ["Si", 0.8331, 0.9996, 0.5402], ["Si", 0.6662, 0.1668, 0.5412], ["Si", 0.8321, 0.4983, 0.5411], ["Si", 0.9997, 0.8336, 0.5406], ["Si", 0.0003, 0.333, 0.5409], ["C", 0.1667, 0.5, 0.5272], ["C", 0.3333, 0.8333, 0.5272], ["C", 0.1667, 1.0, 0.5272], ["C", 0.3333, 0.3333, 0.5272], ["C", 0.5, 0.6667, 0.5272], ["C", 0.5, 0.1667, 0.5272], ["C", 0.6667, 0.5, 0.5272], ["C", 0.8333, 0.8333, 0.5272], ["C", 0.6667, 1.0, 0.5272], ["C", 0.8333, 0.3333, 0.5272], ["C", 0.0, 0.6667, 0.5272], ["C", 0.0, 0.1667, 0.5272], ["Si", 0.1667, 0.5, 0.486], ["Si", 0.3333, 0.8333, 0.486], ["Si", 0.1667, 1.0, 0.486], ["Si", 0.3333, 0.3333, 0.486], ["Si", 0.5, 0.6667, 0.486], ["Si", 0.5, 0.1667, 0.486], ["Si", 0.6667, 0.5, 0.486], ["Si", 0.8333, 0.8333, 0.486], ["Si", 0.6667, 1.0, 0.486], ["Si", 0.8333, 0.3333, 0.486], ["Si", 0.0, 0.6667, 0.486], ["Si", 0.0, 0.1667, 0.486], ["C", 0.1667, 0.6667, 0.4723], ["C", 0.3333, 0.0, 0.4723], ["C", 0.1667, 0.1667, 0.4723], ["C", 0.3333, 0.5, 0.4723], ["C", 0.5, 0.8333, 0.4723], ["C", 0.5, 0.3333, 0.4723], ["C", 0.6667, 0.6667, 0.4723], ["C", 0.8333, 0.0, 0.4723], ["C", 0.6667, 0.1667, 0.4723], ["C", 0.8333, 0.5, 0.4723], ["C", 0.0, 0.8333, 0.4723], ["C", 0.0, 0.3333, 0.4723], ["Si", 0.1667, 0.6667, 0.4313], ["Si", 0.3333, 0.0, 0.4313], ["Si", 0.1667, 0.1667, 0.4313], ["Si", 0.3333, 0.5, 0.4313], ["Si", 0.5, 0.8333, 0.4313], ["Si", 0.5, 0.3333, 0.4313], ["Si", 0.6667, 0.6667, 0.4313], ["Si", 0.8333, 0.0, 0.4313], ["Si", 0.6667, 0.1667, 0.4313], ["Si", 0.8333, 0.5, 0.4313], ["Si", 0.0, 0.8333, 0.4313], ["Si", 0.0, 0.3333, 0.4313], ["C", 1.0, 0.5, 0.4177], ["C", 0.1667, 0.8333, 0.4177], ["C", 0.0, 0.0, 0.4177], ["C", 0.1667, 0.3333, 0.4177], ["C", 0.3333, 0.6667, 0.4177], ["C", 0.3333, 0.1667, 0.4177], ["C", 0.5, 0.5, 0.4177], ["C", 0.6667, 0.8333, 0.4177], ["C", 0.5, 1.0, 0.4177], ["C", 0.6667, 0.3333, 0.4177], ["C", 0.8333, 0.6667, 0.4177], ["C", 0.8333, 0.1667, 0.4177], ["Si", 1.0, 0.5, 0.3766], ["Si", 0.1667, 0.8333, 0.3766], ["Si", 0.0, 0.0, 0.3766], ["Si", 0.1667, 0.3333, 0.3766], ["Si", 0.3333, 0.6667, 0.3766], ["Si", 0.3333, 0.1667, 0.3766], ["Si", 0.5, 0.5, 0.3766], ["Si", 0.6667, 0.8333, 0.3766], ["Si", 0.5, 1.0, 0.3766], ["Si", 0.6667, 0.3333, 0.3766], ["Si", 0.8333, 0.6667, 0.3766], ["Si", 0.8333, 0.1667, 0.3766], ["C", 0.1667, 0.6667, 0.3629], ["C", 0.3333, 0.0, 0.3629], ["C", 0.1667, 0.1667, 0.3629], ["C", 0.3333, 0.5, 0.3629], ["C", 0.5, 0.8333, 0.3629], ["C", 0.5, 0.3333, 0.3629], ["C", 0.6667, 0.6667, 0.3629], ["C", 0.8333, 0.0, 0.3629], ["C", 0.6667, 0.1667, 0.3629], ["C", 0.8333, 0.5, 0.3629], ["C", 0.0, 0.8333, 0.3629], ["C", 0.0, 0.3333, 0.3629], ["H", 0.1667, 0.6667, 0.3396], ["H", 0.3333, 0.0, 0.3396], ["H", 0.1667, 0.1667, 0.3396], ["H", 0.3333, 0.5, 0.3396], ["H", 0.5, 0.8333, 0.3396], ["H", 0.5, 0.3333, 0.3396], ["H", 0.6667, 0.6667, 0.3396], ["H", 0.8333, 0.0, 0.3396], ["H", 0.6667, 0.1667, 0.3396], ["H", 0.8333, 0.5, 0.3396], ["H", 0.0, 0.8333, 0.3396], ["H", 0.0, 0.3333, 0.3396], ["Si", 0.9981, 0.5024, 0.0009], ["Si", 0.1653, 0.839, 0.9989], ["Si", 0.0035, 0.0039, 0.0011], ["Si", 0.1684, 0.3376, 0.9979], ["Si", 0.3357, 0.6704, 0.9982], ["Si", 0.3348, 0.1682, 0.9999], ["Si", 0.5022, 0.5015, 0.9998], ["Si", 0.6688, 0.8374, 0.0013], ["Si", 0.5001, 0.0038, 0.0001], ["Si", 0.6664, 0.3348, 0.0011], ["Si", 0.83, 0.6665, 0.9999], ["Si", 0.835, 0.1749, 0.0001], ["C", 0.1674, 0.6713, 0.0123], ["C", 0.3324, 0.0013, 0.0137], ["C", 0.1697, 0.1723, 0.0131], ["C", 0.3343, 0.5022, 0.0122], ["C", 0.501, 0.8369, 0.0132], ["C", 0.4998, 0.3342, 0.0139], ["C", 0.6663, 0.6692, 0.0141], ["C", 0.8361, 0.0061, 0.0132], ["C", 0.6666, 0.1688, 0.0141], ["C", 0.8316, 0.5016, 0.0143], ["C", 0.9979, 0.8337, 0.0135], ["C", 0.0038, 0.3376, 0.0136], ["Si", 0.1671, 0.6679, 0.054], ["Si", 0.333, 1.0, 0.0546], ["Si", 0.1676, 0.1683, 0.0545], ["Si", 0.3331, 0.5001, 0.054], ["Si", 0.4997, 0.8337, 0.0544], ["Si", 0.4998, 0.3333, 0.0548], ["Si", 0.6665, 0.6669, 0.0549], ["Si", 0.8338, 0.0013, 0.0546], ["Si", 0.6666, 0.1669, 0.0549], ["Si", 0.8329, 0.5003, 0.055], ["Si", 0.9996, 0.8329, 0.0546], ["Si", 0.0012, 0.3341, 0.0546], ["C", 0.1667, 0.5, 0.0683], ["C", 0.3333, 0.8333, 0.0683], ["C", 0.1667, 1.0, 0.0683], ["C", 0.3333, 0.3333, 0.0683], ["C", 0.5, 0.6667, 0.0683], ["C", 0.5, 0.1667, 0.0683], ["C", 0.6667, 0.5, 0.0683], ["C", 0.8333, 0.8333, 0.0683], ["C", 0.6667, 1.0, 0.0683], ["C", 0.8333, 0.3333, 0.0683], ["C", 0.0, 0.6667, 0.0683], ["C", 0.0, 0.1667, 0.0683], ["Si", 0.1667, 0.5, 0.1094], ["Si", 0.3333, 0.8333, 0.1094], ["Si", 0.1667, 1.0, 0.1094], ["Si", 0.3333, 0.3333, 0.1094], ["Si", 0.5, 0.6667, 0.1094], ["Si", 0.5, 0.1667, 0.1094], ["Si", 0.6667, 0.5, 0.1094], ["Si", 0.8333, 0.8333, 0.1094], ["Si", 0.6667, 1.0, 0.1094], ["Si", 0.8333, 0.3333, 0.1094], ["Si", 0.0, 0.6667, 0.1094], ["Si", 0.0, 0.1667, 0.1094], ["C", 0.1667, 0.6667, 0.1231], ["C", 0.3333, 0.0, 0.1231], ["C", 0.1667, 0.1667, 0.1231], ["C", 0.3333, 0.5, 0.1231], ["C", 0.5, 0.8333, 0.1231], ["C", 0.5, 0.3333, 0.1231], ["C", 0.6667, 0.6667, 0.1231], ["C", 0.8333, 0.0, 0.1231], ["C", 0.6667, 0.1667, 0.1231], ["C", 0.8333, 0.5, 0.1231], ["C", 0.0, 0.8333, 0.1231], ["C", 0.0, 0.3333, 0.1231], ["Si", 0.1667, 0.6667, 0.1641], ["Si", 0.3333, 0.0, 0.1641], ["Si", 0.1667, 0.1667, 0.1641], ["Si", 0.3333, 0.5, 0.1641], ["Si", 0.5, 0.8333, 0.1641], ["Si", 0.5, 0.3333, 0.1641], ["Si", 0.6667, 0.6667, 0.1641], ["Si", 0.8333, 0.0, 0.1641], ["Si", 0.6667, 0.1667, 0.1641], ["Si", 0.8333, 0.5, 0.1641], ["Si", 0.0, 0.8333, 0.1641], ["Si", 0.0, 0.3333, 0.1641], ["C", 1.0, 0.5, 0.1777], ["C", 0.1667, 0.8333, 0.1777], ["C", 0.0, 0.0, 0.1777], ["C", 0.1667, 0.3333, 0.1777], ["C", 0.3333, 0.6667, 0.1777], ["C", 0.3333, 0.1667, 0.1777], ["C", 0.5, 0.5, 0.1777], ["C", 0.6667, 0.8333, 0.1777], ["C", 0.5, 1.0, 0.1777], ["C", 0.6667, 0.3333, 0.1777], ["C", 0.8333, 0.6667, 0.1777], ["C", 0.8333, 0.1667, 0.1777], ["Si", 1.0, 0.5, 0.2188], ["Si", 0.1667, 0.8333, 0.2188], ["Si", 0.0, 0.0, 0.2188], ["Si", 0.1667, 0.3333, 0.2188], ["Si", 0.3333, 0.6667, 0.2188], ["Si", 0.3333, 0.1667, 0.2188], ["Si", 0.5, 0.5, 0.2188], ["Si", 0.6667, 0.8333, 0.2188], ["Si", 0.5, 1.0, 0.2188], ["Si", 0.6667, 0.3333, 0.2188], ["Si", 0.8333, 0.6667, 0.2188], ["Si", 0.8333, 0.1667, 0.2188], ["C", 0.1667, 0.6667, 0.2325], ["C", 0.3333, 0.0, 0.2325], ["C", 0.1667, 0.1667, 0.2325], ["C", 0.3333, 0.5, 0.2325], ["C", 0.5, 0.8333, 0.2325], ["C", 0.5, 0.3333, 0.2325], ["C", 0.6667, 0.6667, 0.2325], ["C", 0.8333, 0.0, 0.2325], ["C", 0.6667, 0.1667, 0.2325], ["C", 0.8333, 0.5, 0.2325], ["C", 0.0, 0.8333, 0.2325], ["C", 0.0, 0.3333, 0.2325], ["H", 0.1667, 0.6667, 0.2558], ["H", 0.3333, 0.0, 0.2558], ["H", 0.1667, 0.1667, 0.2558], ["H", 0.3333, 0.5, 0.2558], ["H", 0.5, 0.8333, 0.2558], ["H", 0.5, 0.3333, 0.2558], ["H", 0.6667, 0.6667, 0.2558], ["H", 0.8333, 0.0, 0.2558], ["H", 0.6667, 0.1667, 0.2558], ["H", 0.8333, 0.5, 0.2558], ["H", 0.0, 0.8333, 0.2558], ["H", 0.0, 0.3333, 0.2558], ["O", 0.5779, 0.9448, 0.7344], ["Ta", 0.7018, 0.6821, 0.6543], ["Ta", 0.0733, 0.0217, 0.7936], ["Ta", 0.2368, 0.2582, 0.6639], ["O", 0.8618, 0.2974, 0.8657], ["Ta", 0.4044, 0.1767, 0.7615], ["O", 0.5199, 0.4961, 0.9648], ["O", 0.5642, 0.0918, 0.8631], ["O", 0.8382, 0.8479, 0.6745], ["O", 0.6857, 0.025, 0.794], ["O", 0.655, 0.6516, 0.9143], ["O", 0.8199, 0.2319, 0.7437], ["O", 0.2343, 0.4268, 0.7557], ["O", 0.0144, 0.5081, 0.6313], ["O", 0.3443, 0.9749, 0.6806], ["O", 0.8149, 0.4798, 0.9197], ["O", 0.2113, 0.3444, 0.6289], ["O", 0.5082, 0.645, 0.7323], ["O", 0.5184, 0.3302, 0.9185], ["Ta", 0.4638, 0.4825, 0.7135], ["O", 0.4277, 0.2783, 0.6795], ["O", 0.204, 0.73, 0.8777], ["O", 0.3259, 0.0207, 0.9159], ["O", 0.3576, 0.0184, 0.7377], ["Ta", 0.4875, 0.1542, 0.9368], ["O", 0.9946, 0.0105, 0.6298], ["Ta", 0.5001, 0.164, 0.6618], ["Ta", 0.1922, 0.7454, 0.7828], ["O", 0.2406, 0.7392, 0.7437], ["O", 0.1675, 0.9456, 0.8494], ["O", 0.0235, 0.0087, 0.9661], ["O", 0.9167, 0.9344, 0.9177], ["Ta", 0.1714, 0.6705, 0.648], ["O", 0.4016, 0.3669, 0.851], ["O", 0.9805, 0.4946, 0.9658], ["O", 0.6953, 0.003, 0.6759], ["Ta", 0.7225, 0.1087, 0.8811], ["Ta", 0.1385, 0.3215, 0.92], ["O", 0.6804, 0.8445, 0.9656], ["O", 0.9314, 0.2091, 0.913], ["O", 0.1547, 0.101, 0.6921], ["Ta", 0.2383, 0.8613, 0.7121], ["O", 0.9327, 0.9639, 0.7635], ["Ta", 0.0594, 0.7704, 0.8676], ["Ta", 0.1161, 0.9807, 0.9332], ["O", 0.1679, 0.3383, 0.9613], ["O", 0.0601, 0.8505, 0.7183], ["Ta", 0.1835, 0.4057, 0.7926], ["O", 0.0943, 0.8479, 0.7877], ["Ta", 0.8729, 0.3485, 0.9355], ["O", 0.6626, 0.3332, 0.9648], ["O", 0.171, 0.6824, 0.6877], ["O", 0.6261, 0.5643, 0.6879], ["Ta", 0.6644, 0.5065, 0.937], ["Ta", 0.7637, 0.211, 0.7837], ["Ta", 0.0332, 0.0162, 0.7253], ["O", 0.6384, 0.9305, 0.908], ["Ta", 0.7131, 0.0891, 0.7136], ["O", 0.0354, 0.2188, 0.6688], ["Ta", 0.8745, 0.0422, 0.6594], ["O", 0.0563, 0.8108, 0.9095], ["O", 0.3409, 0.6759, 0.9634], ["O", 0.3664, 0.8351, 0.7997], ["O", 0.0671, 0.4643, 0.9188], ["O", 0.32, 0.1123, 0.7984], ["O", 0.3668, 0.546, 0.8101], ["O", 0.4899, 0.0214, 0.6319], ["O", 0.3215, 0.1657, 0.6329], ["O", 0.1606, 0.8559, 0.963], ["O", 0.3302, 0.6713, 0.6309], ["La", 0.5405, 0.7819, 0.7759], ["O", 0.838, 0.2012, 0.9653], ["O", 0.5874, 0.2161, 0.7718], ["O", 0.9624, 0.291, 0.7999], ["O", 0.4652, 0.3579, 0.7426], ["O", 0.8307, 0.6565, 0.6306], ["O", 0.8277, 0.1416, 0.6293], ["O", 0.891, 0.0607, 0.7119], ["O", 0.1633, 0.224, 0.8031], ["O", 0.6737, 0.1911, 0.9178], ["O", 0.7609, 0.9878, 0.8573], ["O", 0.5427, 0.6833, 0.8576], ["O", 0.6259, 0.1895, 0.6929], ["Ta", 0.7258, 0.8437, 0.9267], ["Ta", 0.9562, 0.4193, 0.8339], ["O", 0.6863, 0.7404, 0.8061], ["O", 0.8114, 0.6511, 0.9645], ["O", 0.1891, 0.1248, 0.7509], ["O", 0.9403, 0.9564, 0.8226], ["Ta", 0.7497, 0.8121, 0.8423], ["La", 0.3903, 0.1446, 0.8486], ["La", 0.2241, 0.7194, 0.9273], ["O", 0.8553, 0.7455, 0.8629], ["O", 0.1599, 0.8209, 0.6303], ["O", 0.1732, 0.1615, 0.914], ["O", 0.7728, 0.3449, 0.814], ["Ta", 0.3609, 0.5114, 0.8535], ["O", 0.102, 0.5529, 0.7952], ["O", 0.1484, 0.4399, 0.843], ["O", 0.2842, 0.4546, 0.8947], ["O", 0.9805, 0.6017, 0.8422], ["O", 0.3047, 0.4281, 0.6875], ["O", 0.53, 0.5374, 0.6311], ["O", 0.4988, 0.021, 0.9646], ["O", 0.6361, 0.308, 0.6333], ["O", 0.3394, 0.1602, 0.964], ["O", 0.6853, 0.83, 0.6305]]}, "structure_after_r2scan": {"lattice_angstrom": [[9.228, 5.328, 0.0], [-9.228, 5.328, 0.0], [0.0, 0.0, 46.025]], "sites_fractional": [["Si", 0.9985, 0.4954, 0.5946], ["Si", 0.166, 0.8346, 0.5939], ["Si", 0.9984, 0.0033, 0.5951], ["Si", 0.1736, 0.3346, 0.5941], ["Si", 0.3375, 0.6672, 0.5937], ["Si", 0.3284, 0.1654, 0.5961], ["Si", 0.5052, 0.5059, 0.5963], ["Si", 0.671, 0.8341, 0.5949], ["Si", 0.499, 0.0024, 0.5963], ["Si", 0.6583, 0.3257, 0.598], ["Si", 0.8348, 0.6655, 0.5946], ["Si", 0.8319, 0.1628, 0.5949], ["C", 0.1667, 0.6657, 0.5815], ["C", 0.3324, 0.0008, 0.5818], ["C", 0.1659, 0.1655, 0.5809], ["C", 0.3381, 0.5033, 0.5811], ["C", 0.5029, 0.836, 0.5827], ["C", 0.4975, 0.3337, 0.5832], ["C", 0.6702, 0.6678, 0.5809], ["C", 0.8327, 0.9991, 0.5805], ["C", 0.6662, 0.1667, 0.5822], ["C", 0.8301, 0.4949, 0.5834], ["C", 0.9996, 0.8344, 0.5821], ["C", 0.0018, 0.3318, 0.5823], ["Si", 0.1666, 0.6663, 0.5404], ["Si", 0.3333, 0.0006, 0.5408], ["Si", 0.1666, 0.1662, 0.5405], ["Si", 0.3347, 0.5006, 0.5404], ["Si", 0.501, 0.8343, 0.541], ["Si", 0.4995, 0.3334, 0.5415], ["Si", 0.6672, 0.6668, 0.5405], ["Si", 0.833, 0.9995, 0.5403], ["Si", 0.6662, 0.1667, 0.5412], ["Si", 0.8318, 0.4981, 0.5412], ["Si", 0.9997, 0.8339, 0.5407], ["Si", 0.0002, 0.3328, 0.5408], ["C", 0.1667, 0.5, 0.5272], ["C", 0.3333, 0.8333, 0.5272], ["C", 0.1667, 1.0, 0.5272], ["C", 0.3333, 0.3333, 0.5272], ["C", 0.5, 0.6667, 0.5272], ["C", 0.5, 0.1667, 0.5272], ["C", 0.6667, 0.5, 0.5272], ["C", 0.8333, 0.8333, 0.5272], ["C", 0.6667, 1.0, 0.5272], ["C", 0.8333, 0.3333, 0.5272], ["C", 0.0, 0.6667, 0.5272], ["C", 0.0, 0.1667, 0.5272], ["Si", 0.1667, 0.5, 0.486], ["Si", 0.3333, 0.8333, 0.486], ["Si", 0.1667, 1.0, 0.486], ["Si", 0.3333, 0.3333, 0.486], ["Si", 0.5, 0.6667, 0.486], ["Si", 0.5, 0.1667, 0.486], ["Si", 0.6667, 0.5, 0.486], ["Si", 0.8333, 0.8333, 0.486], ["Si", 0.6667, 1.0, 0.486], ["Si", 0.8333, 0.3333, 0.486], ["Si", 0.0, 0.6667, 0.486], ["Si", 0.0, 0.1667, 0.486], ["C", 0.1667, 0.6667, 0.4723], ["C", 0.3333, 0.0, 0.4723], ["C", 0.1667, 0.1667, 0.4723], ["C", 0.3333, 0.5, 0.4723], ["C", 0.5, 0.8333, 0.4723], ["C", 0.5, 0.3333, 0.4723], ["C", 0.6667, 0.6667, 0.4723], ["C", 0.8333, 0.0, 0.4723], ["C", 0.6667, 0.1667, 0.4723], ["C", 0.8333, 0.5, 0.4723], ["C", 0.0, 0.8333, 0.4723], ["C", 0.0, 0.3333, 0.4723], ["Si", 0.1667, 0.6667, 0.4313], ["Si", 0.3333, 0.0, 0.4313], ["Si", 0.1667, 0.1667, 0.4313], ["Si", 0.3333, 0.5, 0.4313], ["Si", 0.5, 0.8333, 0.4313], ["Si", 0.5, 0.3333, 0.4313], ["Si", 0.6667, 0.6667, 0.4313], ["Si", 0.8333, 0.0, 0.4313], ["Si", 0.6667, 0.1667, 0.4313], ["Si", 0.8333, 0.5, 0.4313], ["Si", 0.0, 0.8333, 0.4313], ["Si", 0.0, 0.3333, 0.4313], ["C", 1.0, 0.5, 0.4177], ["C", 0.1667, 0.8333, 0.4177], ["C", 0.0, 0.0, 0.4177], ["C", 0.1667, 0.3333, 0.4177], ["C", 0.3333, 0.6667, 0.4177], ["C", 0.3333, 0.1667, 0.4177], ["C", 0.5, 0.5, 0.4177], ["C", 0.6667, 0.8333, 0.4177], ["C", 0.5, 1.0, 0.4177], ["C", 0.6667, 0.3333, 0.4177], ["C", 0.8333, 0.6667, 0.4177], ["C", 0.8333, 0.1667, 0.4177], ["Si", 1.0, 0.5, 0.3766], ["Si", 0.1667, 0.8333, 0.3766], ["Si", 0.0, 0.0, 0.3766], ["Si", 0.1667, 0.3333, 0.3766], ["Si", 0.3333, 0.6667, 0.3766], ["Si", 0.3333, 0.1667, 0.3766], ["Si", 0.5, 0.5, 0.3766], ["Si", 0.6667, 0.8333, 0.3766], ["Si", 0.5, 1.0, 0.3766], ["Si", 0.6667, 0.3333, 0.3766], ["Si", 0.8333, 0.6667, 0.3766], ["Si", 0.8333, 0.1667, 0.3766], ["C", 0.1667, 0.6667, 0.3629], ["C", 0.3333, 0.0, 0.3629], ["C", 0.1667, 0.1667, 0.3629], ["C", 0.3333, 0.5, 0.3629], ["C", 0.5, 0.8333, 0.3629], ["C", 0.5, 0.3333, 0.3629], ["C", 0.6667, 0.6667, 0.3629], ["C", 0.8333, 0.0, 0.3629], ["C", 0.6667, 0.1667, 0.3629], ["C", 0.8333, 0.5, 0.3629], ["C", 0.0, 0.8333, 0.3629], ["C", 0.0, 0.3333, 0.3629], ["H", 0.1667, 0.6667, 0.3396], ["H", 0.3333, 0.0, 0.3396], ["H", 0.1667, 0.1667, 0.3396], ["H", 0.3333, 0.5, 0.3396], ["H", 0.5, 0.8333, 0.3396], ["H", 0.5, 0.3333, 0.3396], ["H", 0.6667, 0.6667, 0.3396], ["H", 0.8333, 0.0, 0.3396], ["H", 0.6667, 0.1667, 0.3396], ["H", 0.8333, 0.5, 0.3396], ["H", 0.0, 0.8333, 0.3396], ["H", 0.0, 0.3333, 0.3396], ["Si", 0.9962, 0.4981, 0.0004], ["Si", 0.1628, 0.8341, 0.9995], ["Si", 0.0014, 0.9994, 0.001], ["Si", 0.1661, 0.3327, 0.9981], ["Si", 0.3341, 0.6665, 0.9983], ["Si", 0.334, 0.1648, 0.0005], ["Si", 0.5005, 0.4975, 0.0001], ["Si", 0.667, 0.8331, 0.0018], ["Si", 0.4988, 0.9999, 0.0006], ["Si", 0.6651, 0.3307, 0.0013], ["Si", 0.828, 0.6628, 0.9996], ["Si", 0.8325, 0.1702, 0.0009], ["C", 0.1655, 0.667, 0.0123], ["C", 0.3307, 0.9973, 0.0139], ["C", 0.1679, 0.168, 0.0131], ["C", 0.3326, 0.4985, 0.0122], ["C", 0.4995, 0.8332, 0.0133], ["C", 0.499, 0.3311, 0.0142], ["C", 0.6648, 0.6655, 0.0142], ["C", 0.8348, 0.0025, 0.0133], ["C", 0.6649, 0.1654, 0.0146], ["C", 0.8308, 0.4987, 0.014], ["C", 0.9958, 0.83, 0.0136], ["C", 0.0021, 0.3343, 0.0136], ["Si", 0.1665, 0.6669, 0.054], ["Si", 0.3326, 0.9992, 0.0547], ["Si", 0.1672, 0.1676, 0.0544], ["Si", 0.3328, 0.4994, 0.0539], ["Si", 0.4994, 0.8331, 0.0545], ["Si", 0.4997, 0.3327, 0.0549], ["Si", 0.6663, 0.6661, 0.0548], ["Si", 0.8338, 0.0008, 0.0547], ["Si", 0.6662, 0.1664, 0.055], ["Si", 0.8328, 0.4999, 0.0548], ["Si", 0.999, 0.8321, 0.0546], ["Si", 0.001, 0.3337, 0.0545], ["C", 0.1667, 0.5, 0.0683], ["C", 0.3333, 0.8333, 0.0683], ["C", 0.1667, 1.0, 0.0683], ["C", 0.3333, 0.3333, 0.0683], ["C", 0.5, 0.6667, 0.0683], ["C", 0.5, 0.1667, 0.0683], ["C", 0.6667, 0.5, 0.0683], ["C", 0.8333, 0.8333, 0.0683], ["C", 0.6667, 1.0, 0.0683], ["C", 0.8333, 0.3333, 0.0683], ["C", 0.0, 0.6667, 0.0683], ["C", 0.0, 0.1667, 0.0683], ["Si", 0.1667, 0.5, 0.1094], ["Si", 0.3333, 0.8333, 0.1094], ["Si", 0.1667, 1.0, 0.1094], ["Si", 0.3333, 0.3333, 0.1094], ["Si", 0.5, 0.6667, 0.1094], ["Si", 0.5, 0.1667, 0.1094], ["Si", 0.6667, 0.5, 0.1094], ["Si", 0.8333, 0.8333, 0.1094], ["Si", 0.6667, 1.0, 0.1094], ["Si", 0.8333, 0.3333, 0.1094], ["Si", 0.0, 0.6667, 0.1094], ["Si", 0.0, 0.1667, 0.1094], ["C", 0.1667, 0.6667, 0.1231], ["C", 0.3333, 0.0, 0.1231], ["C", 0.1667, 0.1667, 0.1231], ["C", 0.3333, 0.5, 0.1231], ["C", 0.5, 0.8333, 0.1231], ["C", 0.5, 0.3333, 0.1231], ["C", 0.6667, 0.6667, 0.1231], ["C", 0.8333, 0.0, 0.1231], ["C", 0.6667, 0.1667, 0.1231], ["C", 0.8333, 0.5, 0.1231], ["C", 0.0, 0.8333, 0.1231], ["C", 0.0, 0.3333, 0.1231], ["Si", 0.1667, 0.6667, 0.1641], ["Si", 0.3333, 0.0, 0.1641], ["Si", 0.1667, 0.1667, 0.1641], ["Si", 0.3333, 0.5, 0.1641], ["Si", 0.5, 0.8333, 0.1641], ["Si", 0.5, 0.3333, 0.1641], ["Si", 0.6667, 0.6667, 0.1641], ["Si", 0.8333, 0.0, 0.1641], ["Si", 0.6667, 0.1667, 0.1641], ["Si", 0.8333, 0.5, 0.1641], ["Si", 0.0, 0.8333, 0.1641], ["Si", 0.0, 0.3333, 0.1641], ["C", 1.0, 0.5, 0.1777], ["C", 0.1667, 0.8333, 0.1777], ["C", 0.0, 0.0, 0.1777], ["C", 0.1667, 0.3333, 0.1777], ["C", 0.3333, 0.6667, 0.1777], ["C", 0.3333, 0.1667, 0.1777], ["C", 0.5, 0.5, 0.1777], ["C", 0.6667, 0.8333, 0.1777], ["C", 0.5, 1.0, 0.1777], ["C", 0.6667, 0.3333, 0.1777], ["C", 0.8333, 0.6667, 0.1777], ["C", 0.8333, 0.1667, 0.1777], ["Si", 1.0, 0.5, 0.2188], ["Si", 0.1667, 0.8333, 0.2188], ["Si", 0.0, 0.0, 0.2188], ["Si", 0.1667, 0.3333, 0.2188], ["Si", 0.3333, 0.6667, 0.2188], ["Si", 0.3333, 0.1667, 0.2188], ["Si", 0.5, 0.5, 0.2188], ["Si", 0.6667, 0.8333, 0.2188], ["Si", 0.5, 1.0, 0.2188], ["Si", 0.6667, 0.3333, 0.2188], ["Si", 0.8333, 0.6667, 0.2188], ["Si", 0.8333, 0.1667, 0.2188], ["C", 0.1667, 0.6667, 0.2325], ["C", 0.3333, 0.0, 0.2325], ["C", 0.1667, 0.1667, 0.2325], ["C", 0.3333, 0.5, 0.2325], ["C", 0.5, 0.8333, 0.2325], ["C", 0.5, 0.3333, 0.2325], ["C", 0.6667, 0.6667, 0.2325], ["C", 0.8333, 0.0, 0.2325], ["C", 0.6667, 0.1667, 0.2325], ["C", 0.8333, 0.5, 0.2325], ["C", 0.0, 0.8333, 0.2325], ["C", 0.0, 0.3333, 0.2325], ["H", 0.1667, 0.6667, 0.2558], ["H", 0.3333, 0.0, 0.2558], ["H", 0.1667, 0.1667, 0.2558], ["H", 0.3333, 0.5, 0.2558], ["H", 0.5, 0.8333, 0.2558], ["H", 0.5, 0.3333, 0.2558], ["H", 0.6667, 0.6667, 0.2558], ["H", 0.8333, 0.0, 0.2558], ["H", 0.6667, 0.1667, 0.2558], ["H", 0.8333, 0.5, 0.2558], ["H", 0.0, 0.8333, 0.2558], ["H", 0.0, 0.3333, 0.2558], ["O", 0.5549, 0.9043, 0.7294], ["Ta", 0.7045, 0.6845, 0.6544], ["Ta", 0.0247, 0.9828, 0.7865], ["Ta", 0.2221, 0.2477, 0.6626], ["O", 0.8423, 0.2591, 0.8676], ["Ta", 0.3593, 0.1405, 0.7586], ["O", 0.5169, 0.4882, 0.9651], ["O", 0.5374, 0.0519, 0.8654], ["O", 0.8359, 0.8486, 0.6784], ["O", 0.6349, 0.9862, 0.7935], ["O", 0.6446, 0.6339, 0.9139], ["O", 0.7577, 0.2023, 0.7451], ["O", 0.2103, 0.4697, 0.7577], ["O", 0.0129, 0.5044, 0.631], ["O", 0.3292, 0.9597, 0.6784], ["O", 0.8093, 0.467, 0.9195], ["O", 0.2139, 0.3447, 0.6282], ["O", 0.5008, 0.609, 0.7309], ["O", 0.5121, 0.3179, 0.9192], ["Ta", 0.4636, 0.4548, 0.7097], ["O", 0.4085, 0.2619, 0.6798], ["O", 0.1839, 0.6961, 0.8781], ["O", 0.3133, 0.998, 0.918], ["O", 0.3531, 0.997, 0.7354], ["Ta", 0.4758, 0.1393, 0.9373], ["O", 0.9945, 0.0174, 0.6303], ["Ta", 0.4845, 0.1486, 0.6602], ["Ta", 0.1463, 0.7071, 0.7814], ["O", 0.2076, 0.716, 0.7428], ["O", 0.1634, 0.911, 0.8474], ["O", 0.0173, 0.9982, 0.9658], ["O", 0.9072, 0.9139, 0.9175], ["Ta", 0.1731, 0.6666, 0.6468], ["O", 0.3652, 0.3089, 0.8466], ["O", 0.9791, 0.4881, 0.9651], ["O", 0.6909, 1.0, 0.6737], ["Ta", 0.6978, 0.0737, 0.8827], ["Ta", 0.1237, 0.2963, 0.9206], ["O", 0.6779, 0.8354, 0.9663], ["O", 0.9199, 0.1827, 0.9147], ["O", 0.1097, 0.0713, 0.6838], ["Ta", 0.2246, 0.8379, 0.7099], ["O", 0.8879, 0.9091, 0.7547], ["Ta", 0.0467, 0.7448, 0.8675], ["Ta", 0.1045, 0.9604, 0.9332], ["O", 0.1623, 0.3265, 0.9616], ["O", 0.0428, 0.8174, 0.7113], ["Ta", 0.1421, 0.383, 0.7917], ["O", 0.0448, 0.806, 0.7845], ["Ta", 0.8629, 0.3328, 0.9358], ["O", 0.6621, 0.326, 0.9648], ["O", 0.1767, 0.6638, 0.6864], ["O", 0.6345, 0.5528, 0.686], ["Ta", 0.6578, 0.4926, 0.9373], ["Ta", 0.7124, 0.1744, 0.7857], ["Ta", 0.9867, 0.9679, 0.7175], ["O", 0.6215, 0.905, 0.91], ["Ta", 0.6877, 0.0667, 0.7126], ["O", 0.0324, 0.2409, 0.6682], ["Ta", 0.8805, 0.0548, 0.6603], ["O", 0.0441, 0.7915, 0.9084], ["O", 0.3368, 0.6696, 0.9634], ["O", 0.3191, 0.8002, 0.7991], ["O", 0.0557, 0.4409, 0.9186], ["O", 0.2482, 0.0674, 0.7932], ["O", 0.3342, 0.5016, 0.8089], ["O", 0.4857, 0.0122, 0.6313], ["O", 0.3162, 0.1578, 0.6321], ["O", 0.1526, 0.8435, 0.9634], ["O", 0.3325, 0.6682, 0.6302], ["La", 0.4897, 0.7323, 0.7739], ["O", 0.8332, 0.1935, 0.966], ["O", 0.5212, 0.1733, 0.7808], ["O", 0.9138, 0.2579, 0.7991], ["O", 0.4393, 0.3243, 0.7404], ["O", 0.8352, 0.6634, 0.631], ["O", 0.828, 0.1455, 0.6295], ["O", 0.8816, 0.0703, 0.7101], ["O", 0.1059, 0.1911, 0.7871], ["O", 0.6645, 0.1738, 0.9181], ["O", 0.7312, 0.9466, 0.8581], ["O", 0.5199, 0.6283, 0.8555], ["O", 0.604, 0.171, 0.6919], ["Ta", 0.7178, 0.8236, 0.9278], ["Ta", 0.9195, 0.3802, 0.8351], ["O", 0.6513, 0.7172, 0.8034], ["O", 0.8081, 0.6463, 0.964], ["O", 0.1524, 0.0735, 0.7411], ["O", 0.909, 0.9321, 0.8177], ["Ta", 0.7202, 0.7783, 0.8405], ["La", 0.3906, 0.1053, 0.8363], ["La", 0.2052, 0.6963, 0.9284], ["O", 0.8441, 0.7293, 0.8588], ["O", 0.1591, 0.8181, 0.63], ["O", 0.1652, 0.1411, 0.915], ["O", 0.722, 0.2945, 0.8194], ["Ta", 0.3344, 0.4596, 0.8514], ["O", 0.0496, 0.5199, 0.7972], ["O", 0.1144, 0.3926, 0.8396], ["O", 0.2601, 0.4165, 0.8915], ["O", 0.947, 0.5583, 0.8465], ["O", 0.2979, 0.4153, 0.6878], ["O", 0.5337, 0.5391, 0.6313], ["O", 0.4975, 0.0143, 0.9652], ["O", 0.6275, 0.3, 0.6333], ["O", 0.342, 0.1567, 0.9648], ["O", 0.6883, 0.8297, 0.6307]]}, "definitions": "The barrier for holes is the channel's valence edge less the insulator's, and that for electrons is the insulator's conduction edge less the channel's. By our own rule, the glass's valence edge passes over one filled level for every 20 anions, which in oxides usually puts it 0.2 to 0.7 eV under the highest, and with nitrogen can put it further. Its conduction edge passes over up to as many empty levels that are spread over fewer than ten atoms.", "run_times": ["r²SCAN and HSE06 on the channel's crystal (8 atoms): 8 s on 16 vCPUs (Intel Xeon).", "melt, quench and vibrations of the glass with PET-MAD, 6 runs (102 atoms): 1,970 to 2,643 s each on 4 vCPUs (AMD EPYC).", "r²SCAN relaxation of the glass in the DFT code, 6 runs (102 atoms): 142 to 890 s each on 16 vCPUs (AMD EPYC, Intel Xeon).", "levels of the glass in the DFT code, once with HSE06 and twice with dielectric-dependent PBE0, 6 runs (102 atoms): 246 to 553 s each on 16 vCPUs (AMD EPYC).", "melt and quench of the insulator on the channel with PET-MAD, 10 runs (275 atoms): 1,286 to 1,705 s each on 16 vCPUs (AMD EPYC).", "r²SCAN relaxation of the stack in the DFT code, 10 runs (371 atoms): 244 to 424 s each on 16 vCPUs (AMD EPYC, Intel Xeon)."]}